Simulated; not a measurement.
{"conductor": "NbP (TaAs type)", "space_group": "I4_1md (109)", "shape": "a free-standing (112) film whose faces are the two unlike sides of one cut, with the upper ending in Nb", "atoms_in_the_bare_cut's_repeat": "Nb6P6", "cover_on_the_upper_face": "Cl", "nominal_thickness_nm_at_r²SCAN's_lattice": 0.66, "series": ["The (112) films of NbP (TaAs type) whose faces are the two unlike sides of one cut, with the upper ending in Nb, with Cl on the upper face", "Covers on the 0.66 nm (112) film of NbP (TaAs type) whose faces are the two unlike sides of one cut, with the upper ending in Nb"], "about": "The ballistic conductance counts the channels that are open along the current, with the atoms at rest. It's the most that this perfect periodic structure could pass, with ideal contacts, and isn't a resistivity: a real line conducts far less once it's longer than a mean free path, and roughness can scatter its surface's states most.", "method": "Plane-wave PAW DFT in VASP, in r²SCAN, PBEsol, RPBE and PBEsol+SOC, at 450 eV, with the datasets P, Cl and Nb_pv, about 13 Å of vacuum and no dipole correction. The structure is r²SCAN's, and in PBEsol and RPBE it's scaled evenly to that method's own bulk volume, without being relaxed again. PBEsol+SOC adds spin–orbit coupling to PBEsol's converged potential, without further self-consistency. The self-consistent run, which gives the work function, has a Gaussian smearing of 0.06 eV, and k-points that span 60 Å or more. In its fixed potential we took the bands and their slopes at 260 k-points in r²SCAN. Our own script then continued each level linearly across its cell of that mesh, found the chemical potential at 300 K, and averaged the number of open channels over the electrons' energies. The bulk's values are calculated likewise, along the same direction, with our tests' finer mesh and shorter step, which may still leave them a few per cent too high. The nominal thickness is that of a layer that holds the conductor's atoms at the bulk's mean volume for an atom. The adsorption energy is over the bare film and half of a molecule of Cl2, at 0 K and with no zero-point energy, so a negative one binds. 1 fΩ m² is 10⁻¹⁵ Ω m², and one quantum is 77.5 µS.", "structure_found_by": "It's a flat cut through the crystal. It keeps r²SCAN's bulk lattice along its plane, in the shortest repeat. PBEsol relaxed all its atoms, both as cut and from a shaken start with no symmetry. The shaken one ended no lower, to within 5 meV, so r²SCAN then relaxed the other. Longer repeats and other packings weren't searched, so it needn't be the lowest form, and a real film might reconstruct or break up. One Cl atom in each repeat was then set on the upper face at 6 places in turn, and the whole film was shaken and relaxed in PBEsol. Those ended up to 0.00 eV apart, and r²SCAN relaxed the lowest, in any symmetry that it nearly had and that cost it no energy. Other coverages, other orders and starts beneath the face weren't tried. The cover has one atom in each repeat of the bare film, or 3.4 per nm². It's perfectly ordered, so it changes the bands but scatters nothing. Its atoms lie 4.7 Å apart, in rows that are 6.2 Å apart and run at 0° to [1-10] and 90° to [11-1]. r²SCAN's relaxation has 0.1 eV of smearing, and k-points that span 40 Å or more. With those it also tried a start with parallel moments and one with mixed signs. The cell is 0.011 eV lower with moments, so it was relaxed again with them, and the other methods start from those. Each method's final run also started from larger moments, whose state is taken, with no further relaxation, if it's over 3 meV lower. Another magnetic order may be lower still. The bare film, with which it's compared, is magnetic.", "tests": "Our sums gave free electrons' exact conductance within 1% in one, two and three dimensions, but they can miscount at a node or a small gap, usually upwards, unless the mesh there is very fine. Several metals' bulk conductances are within about 1% of those that a second code, our DFT code, gave by another method, and CoSi's and CuAl2's within 3%. A finer mesh moved most tested bulks' by at most about 1%. In seven films, of Cu, Ru, Mo, NiAl, MoP, CoSi and NbAs, a cutoff of 600 eV, 5 Å more vacuum, denser k-points or a finer mesh for the bands moved r²SCAN's conductance by at most 1.1%, its excess energy by 0.4% and its work function by 0.03 eV (0.7%). ", "lab_check": "The conductance hasn't been checked against measurements. The work functions missed our check, on 24 clean faces of ten elements, in films of 1.5 nm or more, against Derry, Kern and Worth's recommended values (as arXiv:1902.07811 quotes them). On average r²SCAN's were 0.28 eV (5.9%) off, PBEsol's 0.20 eV (4.2%) and RPBE's 0.41 eV (8.7%), mostly too low, where our mark was 5%. Their changes between faces were 38 to 43% off, against a mark of 35%, though about 89% had the right sign.", "doubts": ["Some of these results are doubtful; see the notes after them."], "results": {"r²SCAN": {"ballistic_conductance_along": {"[1-10]": {"in_quanta_of_2e2_over_h_per_nm_of_width": 2.15, "per_area_of_the_cross_section_per_fOhm_m2": 0.254, "the_bulk's_per_fOhm_m2": 0.0623, "over_the_bulk's": 4.08, "over_the_bare_film's": 1.78, "quanta_with_the_chemical_potential_shifted_by_eV": {"-0.2": 1.87, "-0.1": 1.97, "+0.1": 2.33, "+0.2": 2.35}, "percent_in_the_up_spin": 81, "conductivity_over_the_bulk's_if_all_states_had_one_lifetime": 1.57}, "[11-1]": {"in_quanta_of_2e2_over_h_per_nm_of_width": 1.71, "per_area_of_the_cross_section_per_fOhm_m2": 0.202, "the_bulk's_per_fOhm_m2": 0.035, "over_the_bulk's": 5.76, "over_the_bare_film's": 1.33, "quanta_with_the_chemical_potential_shifted_by_eV": {"-0.2": 1.94, "-0.1": 1.94, "+0.1": 1.35, "+0.2": 1.26}, "percent_in_the_up_spin": 63, "conductivity_over_the_bulk's_if_all_states_had_one_lifetime": 3.19}}, "density_of_states_at_the_chemical_potential_per_eV_and_atom_of_the_conductor": 0.524, "the_bulk's_density_of_states": 0.0444, "mean_of_the_two_faces'_work_functions_eV": 4.65, "adsorption_energy_eV_per_atom": -3.3, "moments_in_the_atoms'_spheres_muB": {"least": -0.02, "most": 0.46, "sum": 0.93}}, "PBEsol": {"lengths_scaled_by": 0.9912, "ballistic_conductance_along": {"[1-10]": {"in_quanta_of_2e2_over_h_per_nm_of_width": 2.79, "per_area_of_the_cross_section_per_fOhm_m2": 0.332, "the_bulk's_per_fOhm_m2": 0.0672, "over_the_bulk's": 4.93, "over_the_bare_film's": 0.599, "quanta_with_the_chemical_potential_shifted_by_eV": {"-0.2": 1.4, "-0.1": 1.99, "+0.1": 3.83, "+0.2": 3.2}, "conductivity_over_the_bulk's_if_all_states_had_one_lifetime": 1.66}, "[11-1]": {"in_quanta_of_2e2_over_h_per_nm_of_width": 2.37, "per_area_of_the_cross_section_per_fOhm_m2": 0.282, "the_bulk's_per_fOhm_m2": 0.0378, "over_the_bulk's": 7.47, "over_the_bare_film's": 0.696, "quanta_with_the_chemical_potential_shifted_by_eV": {"-0.2": 1.82, "-0.1": 1.93, "+0.1": 2.73, "+0.2": 1.91}, "conductivity_over_the_bulk's_if_all_states_had_one_lifetime": 4.07}}, "density_of_states_at_the_chemical_potential_per_eV_and_atom_of_the_conductor": 0.788, "the_bulk's_density_of_states": 0.0478, "mean_of_the_two_faces'_work_functions_eV": 4.64, "adsorption_energy_eV_per_atom": -3.27, "moments_in_the_atoms'_spheres_muB": "none"}, "RPBE": {"lengths_scaled_by": 1.0047, "ballistic_conductance_along": {"[1-10]": {"in_quanta_of_2e2_over_h_per_nm_of_width": 2.75, "per_area_of_the_cross_section_per_fOhm_m2": 0.323, "the_bulk's_per_fOhm_m2": 0.0644, "over_the_bulk's": 5.02, "over_the_bare_film's": 0.791, "quanta_with_the_chemical_potential_shifted_by_eV": {"-0.2": 1.37, "-0.1": 1.75, "+0.1": 2.98, "+0.2": 3.22}, "percent_in_the_up_spin": 61, "conductivity_over_the_bulk's_if_all_states_had_one_lifetime": 1.72}, "[11-1]": {"in_quanta_of_2e2_over_h_per_nm_of_width": 2.19, "per_area_of_the_cross_section_per_fOhm_m2": 0.258, "the_bulk's_per_fOhm_m2": 0.0364, "over_the_bulk's": 7.07, "over_the_bare_film's": 0.651, "quanta_with_the_chemical_potential_shifted_by_eV": {"-0.2": 1.84, "-0.1": 1.84, "+0.1": 2.14, "+0.2": 1.99}, "percent_in_the_up_spin": 61, "conductivity_over_the_bulk's_if_all_states_had_one_lifetime": 3.77}}, "density_of_states_at_the_chemical_potential_per_eV_and_atom_of_the_conductor": 0.823, "the_bulk's_density_of_states": 0.0503, "mean_of_the_two_faces'_work_functions_eV": 4.48, "adsorption_energy_eV_per_atom": -2.87, "moments_in_the_atoms'_spheres_muB": {"least": -0.01, "most": 0.24, "sum": 0.34}}, "PBEsol+SOC": {"lengths_scaled_by": 0.9912, "ballistic_conductance_along": {"[1-10]": {"in_quanta_of_2e2_over_h_per_nm_of_width": 2.76, "per_area_of_the_cross_section_per_fOhm_m2": 0.329, "the_bulk's_per_fOhm_m2": 0.0602, "over_the_bulk's": 5.46, "over_the_bare_film's": 0.604, "quanta_with_the_chemical_potential_shifted_by_eV": {"-0.2": 1.43, "-0.1": 1.97, "+0.1": 3.8, "+0.2": 3.2}, "conductivity_over_the_bulk's_if_all_states_had_one_lifetime": 1.93}, "[11-1]": {"in_quanta_of_2e2_over_h_per_nm_of_width": 2.31, "per_area_of_the_cross_section_per_fOhm_m2": 0.275, "the_bulk's_per_fOhm_m2": 0.0344, "over_the_bulk's": 8.02, "over_the_bare_film's": 0.74, "quanta_with_the_chemical_potential_shifted_by_eV": {"-0.2": 1.83, "-0.1": 1.91, "+0.1": 2.61, "+0.2": 1.87}, "conductivity_over_the_bulk's_if_all_states_had_one_lifetime": 4.75}}, "density_of_states_at_the_chemical_potential_per_eV_and_atom_of_the_conductor": 0.775, "the_bulk's_density_of_states": 0.0472}}, "agreement_on_the_conductance_per_area": {"[1-10]": {"range_across_methods_as_percent_of_their_mean": 25, "it_is": "above the bulk's in every method"}, "[11-1]": {"range_across_methods_as_percent_of_their_mean": 32, "it_is": "above the bulk's in every method"}}, "inside_the_film": {"about": "In r²SCAN. The shares of the conductance along [1-10] weigh each state by its projections on the atoms' spheres, which favour d orbitals.", "layers": 6, "spacings_of_the_top_layers_in_the_bulk_and_here_A": [[0.363, 0.21], [1.827, 1.897], [0.363, 0.365]], "the_cover": {"atoms_per_nm2": 3.4, "height_over_the_conductor's_highest_atom_A": 1.91, "bonds_within_1.25_times_its_shortest_A": {"Nb": [2.55, 2.57]}, "percent_of_the_conductance": 1.0}, "percent_of_the_conductance_by_layer_from_the_top": [["Nb2", 42.1], ["P2", 2.8], ["Nb2", 16.2], ["P2", 0.9], ["Nb2", 34.0], ["P2", 3.0]]}, "structure_in_r²SCAN": {"repeat_A": [[4.7377, 0.0, 0.0], [0.0, 6.2069, 0.0]], "currents'_directions": {"[1-10]": [1.0, 0.0, 0.0], "[11-1]": [0.0, -1.0, 0.0]}, "atoms_A": [["P", 1.287, 4.047, 7.417], ["P", 2.6, 0.938, 7.428], ["Nb", 3.71, 4.945, 7.92], ["Nb", 0.18, 1.841, 7.907], ["P", 3.744, 3.163, 9.649], ["P", 0.16, 0.071, 9.653], ["Nb", 1.371, 4.065, 10.006], ["Nb", 2.542, 0.95, 10.026], ["P", 1.345, 2.306, 11.846], ["P", 2.524, 5.354, 11.98], ["Nb", 3.702, 3.142, 12.136], ["Nb", 0.152, 0.113, 12.111], ["Cl", -0.856, 1.469, 14.048]], "their_moments_muB": [0.0, -0.01, 0.17, 0.17, 0.0, -0.02, 0.0, -0.01, -0.01, -0.02, 0.15, 0.44, 0.0]}, "notes_on_the_results": {"doubts": ["It has moments in r²SCAN, unlike the bulk in these runs. r²SCAN tends to overestimate a metal's moments, so they may be too large or spurious.", "The methods differ by over half on the largest moment, which is part of their spread."]}, "run_times": ["r²SCAN relaxation of a bulk crystal, in VASP, 2 runs (4 atoms): 45 to 303 s each on 16 vCPUs (AMD EPYC, Intel Xeon).", "r²SCAN bands of a bulk crystal, in VASP (4 atoms): 7,764 s on 32 vCPUs (AMD EPYC).", "PBEsol relaxation of a bulk crystal, in VASP, 2 runs (4 atoms): 20 to 93 s each on 16 vCPUs (AMD EPYC).", "PBEsol bands of a bulk crystal, in VASP (4 atoms): 2,304 s on 32 vCPUs (AMD EPYC).", "RPBE relaxation of a bulk crystal, in VASP, 2 runs (4 atoms): 23 to 115 s each on 16 vCPUs (AMD EPYC).", "RPBE bands of a bulk crystal, in VASP (4 atoms): 3,705 s on 32 vCPUs (AMD EPYC).", "PBEsol bands with spin–orbit coupling of a bulk crystal, in VASP (4 atoms): 16,345 s on 32 vCPUs (Intel Xeon).", "PBEsol relaxation of a film, in VASP, 9 runs (12 to 13 atoms): 220 to 1,935 s each on 16 vCPUs (AMD EPYC).", "r²SCAN relaxation of a film, in VASP, 4 runs (12 to 13 atoms): 904 to 5,100 s each on 16 vCPUs (AMD EPYC, Intel Xeon).", "r²SCAN single point of a film, in VASP, 7 runs (12 to 13 atoms): 799 to 2,728 s each on 16 vCPUs (AMD EPYC, Intel Xeon).", "r²SCAN bands of a film, in VASP, 2 runs (12 to 13 atoms): 3,979 to 10,882 s each on 16 vCPUs (Intel Xeon).", "r²SCAN single point of a bulk crystal, in VASP (4 atoms): 1,030 s on 16 vCPUs (AMD EPYC).", "PBEsol bands of a film, in VASP, 2 runs (12 to 13 atoms): 2,097 to 3,248 s each on 16 vCPUs (AMD EPYC, Intel Xeon).", "PBEsol single point of a film, in VASP, 3 runs (12 to 13 atoms): 429 to 893 s each on 16 vCPUs (AMD EPYC, Intel Xeon).", "PBEsol single point of a bulk crystal, in VASP (4 atoms): 200 s on 16 vCPUs (Intel Xeon).", "RPBE bands of a film, in VASP, 2 runs (12 to 13 atoms): 2,668 to 3,360 s each on 16 vCPUs (AMD EPYC).", "RPBE single point of a film, in VASP, 3 runs (12 to 13 atoms): 465 to 654 s each on 16 vCPUs (AMD EPYC, Intel Xeon).", "RPBE single point of a bulk crystal, in VASP (4 atoms): 369 s on 16 vCPUs (AMD EPYC).", "PBEsol bands with spin–orbit coupling of a film, in VASP, 2 runs (12 to 13 atoms): 3,889 to 6,180 s each on 16 vCPUs (AMD EPYC).", "PBEsol relaxation of a film, in VASP, which ended unfinished, 2 runs (13 atoms): 2,828 to 4,106 s each on 16 vCPUs (AMD EPYC, Intel Xeon).", "r²SCAN relaxation of a molecule, in VASP, 2 runs (2 atoms): 20 to 36 s each on 16 vCPUs (Intel Xeon).", "r²SCAN single point of a molecule, in VASP (2 atoms): 18 s on 16 vCPUs (AMD EPYC).", "PBEsol relaxation of a molecule, in VASP, 2 runs (2 atoms): 10 to 11 s each on 16 vCPUs (Intel Xeon).", "PBEsol single point of a molecule, in VASP (2 atoms): 6 s on 16 vCPUs (Intel Xeon).", "RPBE relaxation of a molecule, in VASP, 2 runs (2 atoms): 8 to 14 s each on 16 vCPUs (AMD EPYC).", "RPBE single point of a molecule, in VASP (2 atoms): 9 s on 16 vCPUs (AMD EPYC)."]}